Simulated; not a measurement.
{"material": "amorphous SiO₂/largely crystalline HfO₂ with an oxide layer of 75% Ga and 25% Eu", "family": "dipole layers between amorphous silica and largely crystalline hafnia", "design": {"dopant": "Eu", "codopant": "Ga", "share": 75}, "added_cations_1e14_per_cm2": {"Eu": 1.81, "Ga": 5.44}, "method": "Learned potentials made this structure. NEP89 quenched the two films, and PET-MAD relaxed them, and then, with every mass set to 25 u, melted the middle of the stack at 5000 K, held it at 3200 K for 4.5 ps, cooled it to 1400 K in 9 ps and then to 100 K, and relaxed it. r²SCAN in VASP at 420 eV (PAW, Γ point, dipole correction) then relaxed it for up to 12 steps, towards 0.12 eV/Å. Atoms tagged 0 stayed where the potentials put them, and those tagged 2 moved as one body. A threshold shift is the vacuum step of a blank, which is the same stack with a layer of HfO₂, less this stack's. The learned potential is poor for open 4f shells, so it melted Y in place of Eu, and only the DFT relaxation tells the two apart. There Eu is trivalent, with its 4f electrons held in the core, so their levels are left out of the gap. Our DFT code has no PAW file of Eu, Gd or Yb with 4f in the core, so VASP calculated these cells. The undoped ones are our DFT code's.", "check_against_measurements": "This method missed its check: for six elements, differences between mean shifts were 0.32 V off, where 0.25 was allowed and predicting no change gives 0.44. That supports a large change's direction, and not its size. The other quantities are unchecked. No measured shift was compared for Eu. No measured shift was compared for Ga.", "limits": "There is no silicon channel, gate metal or fixed charge, and the layer was put at the interface by hand. The potentials have no explicit long-range electrostatics. PET-MAD's energies favour large dipoles more than r²SCAN's do, so it probably exaggerates differences between layers. The slab's free faces can set its gap. The melt's height is fixed by an assumed volume for each oxide, which the added thickness mostly repeats.", "note": "This is one small glass. Its step scatters from glass to glass by 0.6 to 1.2 V, depending on the layer, so only the mean of many is a prediction. A state's shares are of its weight inside VASP's PAW spheres, and another division would give other shares.", "zero_of_the_shifts": "The blank only adds HfO₂ to HfO₂, which should shift nothing, yet its vacuum step lies 0.26 ± 0.05 V from that of the stack with no layer, for an unknown cause. So the zero of these shifts is unsure by about that much, and those from the blank were mostly more negative than the measured ones. This layer's mean shift is negative from the blank and positive from the stack with no layer, so the calculation doesn't show which way it moves a threshold.", "threshold_shift_of_all_cells_V": {"mean": -0.096, "standard_error": 0.076, "cells": 128, "mean_from_the_stack_with_no_layer": 0.169}, "r2SCAN": {"vacuum_step_hafnia_less_silica_eV": -2.351, "slab_gap_eV": 3.717, "highest_filled_state_shares": {"O": 0.93, "Si": 0.0, "Hf": 0.04, "Eu": 0.01, "Ga": 0.02}, "lowest_empty_state_shares": {"O": 0.14, "Si": 0.0, "Hf": 0.84, "Eu": 0.0, "Ga": 0.01}, "threshold_shift_V": 0.661, "largest_force_left_eV_per_angstrom": 0.292, "dopants": {"Eu": {"effective_coordination_number": 5.65, "oxygen_bond_angstrom": 2.383, "share_of_its_oxygens_on_Si": 0.55, "share_of_its_oxygens_on_Hf": 0.36}, "Ga": {"effective_coordination_number": 4.51, "oxygen_bond_angstrom": 1.907, "share_of_its_oxygens_on_Si": 0.18, "share_of_its_oxygens_on_Hf": 0.73}}, "Si_O_Si_bridges": 43, "oxygens_on_one_Si": 10, "O_O_bonds": 0}, "structure_from_the_learned_potentials": {"cell_angstrom": [10.5, 10.5, 29.0], "elements": "O O O O O O O O O Si O O Si Si O Si Si Si O O O O O O O Si O O O O O Si O O O O O O O O O O Si Si Si O Si O O O Si O O O Si Si O O Si Si Si O Si O Si Si O O Si O Si Si O Hf O O O O O O O Hf Hf O O O Hf Hf O Hf O O O Hf Hf O Hf O O O Hf O O O O O O Hf O O O O Hf O O Hf O Hf Hf O O O O Hf O Hf O O O O O Hf O Hf Hf O Hf Hf O Hf O Hf O O O O O O Eu Ga O O O Ga O O O Ga O Eu Ga Ga Ga O", "tags": "10010001001010111010110111011000110111100011001000000010111011111011000022212112122111212112221111111212121121222111112212211211122222122122212211111111111111111111", "positions_angstrom": [[2.204, 2.0, 10.706], [7.977, 2.748, 7.041], [0.426, 9.484, 7.623], [2.371, 9.033, 14.768], [2.584, 2.646, 5.913], [4.185, 0.449, 6.374], [9.515, 9.741, 5.436], [1.648, 5.667, 10.077], [2.039, 4.202, 7.94], [7.746, 1.691, 8.236], [8.796, 2.995, 12.055], [6.371, 1.012, 7.78], [3.185, 1.674, 9.416], [0.568, 9.525, 5.997], [5.478, 4.213, 13.843], [5.063, 4.386, 9.517], [1.413, 6.427, 11.492], [9.56, 9.828, 8.411], [6.29, 9.733, 10.742], [1.297, 8.131, 5.499], [8.628, 6.4, 10.14], [4.041, 0.391, 9.918], [8.597, 4.931, 5.799], [8.255, 8.305, 11.881], [7.552, 2.175, 9.79], [2.308, 2.042, 12.351], [0.085, 3.268, 6.411], [5.472, 2.662, 16.126], [5.134, 4.454, 11.145], [8.351, 9.051, 7.656], [9.152, 0.88, 8.241], [5.559, 10.349, 7.032], [3.628, 2.935, 12.701], [0.234, 7.497, 11.315], [2.138, 6.81, 7.675], [4.307, 8.187, 10.403], [9.544, 9.126, 9.843], [6.226, 2.286, 12.156], [1.106, 2.815, 13.158], [9.245, 4.48, 8.383], [2.243, 1.184, 8.066], [7.773, 6.522, 7.75], [9.268, 7.788, 10.74], [4.175, 7.817, 11.991], [9.147, 3.828, 6.875], [1.614, 5.299, 5.617], [5.141, 3.481, 12.441], [8.038, 7.598, 5.414], [1.598, 0.23, 5.664], [6.657, 4.666, 9.01], [1.607, 3.85, 6.421], [4.051, 5.562, 8.933], [10.165, 6.702, 6.779], [6.602, 9.758, 5.893], [7.699, 2.013, 11.415], [1.216, 6.734, 6.34], [2.374, 0.62, 13.095], [4.021, 9.241, 12.735], [4.958, 9.548, 9.845], [2.69, 1.112, 6.496], [6.022, 4.027, 15.373], [2.765, 7.055, 12.036], [7.307, 9.621, 12.016], [5.36, 7.052, 12.737], [3.326, 10.077, 13.92], [8.066, 5.465, 8.931], [4.284, 2.929, 9.17], [8.14, 0.506, 11.818], [8.619, 6.443, 6.378], [5.19, 9.317, 8.264], [2.451, 5.576, 8.688], [8.099, 9.102, 6.044], [5.566, 3.937, 21.769], [4.096, 7.438, 23.156], [2.8, 2.191, 23.531], [4.783, 7.038, 18.739], [5.242, 9.187, 23.582], [9.653, 5.708, 19.698], [10.092, 9.303, 16.274], [8.095, 3.939, 21.579], [8.843, 1.196, 14.463], [6.682, 5.687, 22.06], [1.432, 2.19, 22.056], [3.931, 1.919, 18.981], [9.386, 2.302, 19.577], [1.672, 9.106, 20.001], [1.433, 9.189, 22.054], [0.572, 5.731, 18.037], [10.494, 2.187, 23.583], [2.693, 0.381, 19.477], [7.102, 9.109, 16.157], [2.801, 9.192, 23.529], [2.799, 5.693, 23.53], [4.096, 0.437, 23.159], [8.403, 4.082, 19.473], [1.204, 0.31, 18.143], [2.926, 3.776, 19.453], [1.846, 7.688, 17.806], [1.024, 5.922, 16.051], [7.016, 5.728, 19.948], [2.704, 7.422, 15.805], [2.846, 7.439, 21.572], [4.599, 8.032, 16.272], [5.241, 5.687, 23.582], [4.616, 4.302, 18.611], [8.05, 5.69, 23.535], [6.839, 2.182, 19.899], [5.697, 2.461, 18.162], [0.316, 3.94, 21.77], [4.013, 9.46, 18.887], [0.317, 7.44, 21.769], [10.494, 9.189, 23.582], [9.347, 7.439, 23.162], [9.384, 9.348, 19.3], [1.614, 2.182, 19.938], [8.382, 7.432, 19.495], [6.901, 9.133, 19.792], [1.505, 4.694, 14.323], [4.095, 3.937, 23.16], [8.096, 0.439, 21.577], [9.013, 1.025, 17.52], [8.052, 2.191, 23.536], [8.097, 7.438, 21.577], [0.278, 2.214, 18.014], [2.022, 5.751, 19.727], [6.683, 2.189, 22.062], [7.163, 7.26, 17.874], [6.351, 0.474, 17.897], [0.946, 5.455, 12.679], [2.846, 0.439, 21.573], [5.568, 0.439, 21.77], [9.348, 0.438, 23.16], [0.317, 0.439, 21.766], [1.431, 5.691, 22.056], [3.057, 7.624, 19.471], [5.242, 2.188, 23.586], [6.684, 9.189, 22.059], [8.09, 0.516, 19.273], [5.57, 7.438, 21.768], [9.346, 3.938, 23.163], [8.051, 9.191, 23.534], [5.758, 8.84, 17.874], [2.843, 3.939, 21.575], [10.493, 5.689, 23.584], [6.741, 9.518, 13.524], [4.467, 0.262, 14.822], [9.6, 4.317, 17.528], [10.08, 4.151, 14.653], [6.151, 7.381, 14.669], [8.668, 8.037, 16.394], [7.588, 3.714, 15.21], [8.309, 6.579, 15.357], [7.047, 4.02, 18.01], [9.669, 2.664, 13.613], [0.573, 1.927, 16.096], [3.092, 5.906, 14.65], [9.753, 7.36, 17.838], [9.855, 0.596, 15.844], [5.722, 5.438, 16.149], [6.557, 0.568, 15.084], [8.861, 4.839, 15.818], [0.323, 9.113, 18.079], [5.922, 5.634, 18.118], [1.6, 3.877, 17.98]]}, "structure_after_r2SCAN": {"cell_angstrom": [10.5, 10.5, 29.0], "elements": "O O O O O O O O O Si O O Si Si O Si Si Si O O O O O O O Si O O O O O Si O O O O O O O O O O Si Si Si O Si O O O Si O O O Si Si O O Si Si Si O Si O Si Si O O Si O Si Si O Hf O O O O O O O Hf Hf O O O Hf Hf O Hf O O O Hf Hf O Hf O O O Hf O O O O O O Hf O O O O Hf O O Hf O Hf Hf O O O O Hf O Hf O O O O O Hf O Hf Hf O Hf Hf O Hf O Hf O O O O O O Eu Ga O O O Ga O O O Ga O Eu Ga Ga Ga O", "tags": "10010001001010111010110111011000110111100011001000000010111011111011000022212112122111212112221111111212121121222111112212211211122222122122212211111111111111111111", "positions_angstrom": [[2.252, 2.109, 10.623], [7.977, 2.748, 7.041], [0.426, 9.484, 7.623], [2.228, 9.174, 14.735], [2.584, 2.646, 5.913], [4.185, 0.449, 6.374], [9.515, 9.741, 5.436], [1.614, 5.671, 10.043], [2.039, 4.202, 7.94], [7.746, 1.691, 8.236], [8.816, 3.064, 11.909], [6.371, 1.012, 7.78], [3.208, 1.743, 9.337], [0.568, 9.525, 5.997], [5.494, 4.331, 13.694], [5.071, 4.371, 9.439], [1.389, 6.368, 11.476], [9.56, 9.828, 8.411], [6.275, 9.725, 10.688], [1.297, 8.131, 5.499], [8.601, 6.393, 10.15], [4.116, 0.524, 9.885], [8.597, 4.931, 5.799], [8.245, 8.338, 11.858], [7.488, 2.218, 9.753], [2.382, 1.98, 12.251], [0.085, 3.268, 6.411], [5.37, 2.799, 15.947], [5.089, 4.342, 11.058], [8.351, 9.051, 7.656], [9.152, 0.88, 8.241], [5.559, 10.349, 7.032], [3.672, 2.869, 12.726], [0.172, 7.402, 11.408], [2.138, 6.81, 7.675], [4.085, 8.423, 10.438], [9.586, 9.077, 9.828], [6.272, 2.26, 12.19], [1.173, 2.661, 13.112], [9.245, 4.48, 8.383], [2.243, 1.184, 8.066], [7.773, 6.522, 7.75], [9.262, 7.766, 10.745], [4.151, 7.746, 11.906], [9.147, 3.828, 6.875], [1.614, 5.299, 5.617], [5.153, 3.457, 12.386], [8.038, 7.598, 5.414], [1.598, 0.23, 5.664], [6.657, 4.666, 9.01], [1.607, 3.85, 6.421], [4.051, 5.562, 8.933], [10.165, 6.702, 6.779], [6.602, 9.758, 5.893], [7.712, 2.048, 11.351], [1.216, 6.734, 6.34], [2.579, 0.45, 12.742], [4.166, 8.846, 13.131], [4.927, 9.633, 9.816], [2.69, 1.112, 6.496], [6.005, 4.132, 15.225], [2.716, 7.057, 12.001], [7.331, 9.675, 11.918], [5.455, 6.922, 12.295], [3.336, 10.051, 13.894], [8.066, 5.465, 8.931], [4.302, 2.954, 8.997], [8.187, 0.529, 11.658], [8.619, 6.443, 6.378], [5.19, 9.317, 8.264], [2.451, 5.576, 8.688], [8.099, 9.102, 6.044], [5.525, 4.034, 21.455], [4.055, 7.535, 22.842], [2.76, 2.288, 23.217], [4.76, 7.148, 18.528], [5.202, 9.284, 23.268], [9.603, 5.8, 19.432], [10.066, 9.353, 16.006], [8.055, 4.036, 21.265], [8.872, 1.253, 14.23], [6.642, 5.784, 21.746], [1.391, 2.287, 21.742], [3.866, 2.028, 18.74], [9.342, 2.383, 19.284], [1.625, 9.202, 19.702], [1.392, 9.286, 21.74], [0.516, 5.806, 17.795], [10.453, 2.284, 23.269], [2.653, 0.47, 19.172], [7.072, 9.198, 15.991], [2.76, 9.289, 23.215], [2.758, 5.79, 23.216], [4.055, 0.534, 22.845], [8.376, 4.16, 19.189], [1.16, 0.396, 17.863], [2.872, 3.868, 19.164], [1.821, 7.748, 17.543], [0.995, 5.985, 15.822], [6.978, 5.812, 19.665], [2.643, 7.468, 15.586], [2.805, 7.536, 21.258], [4.51, 8.092, 16.071], [5.2, 5.784, 23.268], [4.582, 4.403, 18.418], [8.009, 5.787, 23.222], [6.805, 2.26, 19.633], [5.631, 2.552, 17.946], [0.275, 4.037, 21.456], [3.964, 9.555, 18.616], [0.276, 7.537, 21.455], [10.453, 9.286, 23.268], [9.306, 7.536, 22.848], [9.335, 9.443, 19.004], [1.552, 2.272, 19.637], [8.348, 7.536, 19.204], [6.865, 9.234, 19.503], [1.581, 4.613, 14.272], [4.054, 4.034, 22.846], [8.055, 0.536, 21.263], [9.0, 1.11, 17.229], [8.011, 2.288, 23.223], [8.056, 7.535, 21.264], [0.245, 2.312, 17.744], [1.971, 5.845, 19.442], [6.642, 2.286, 21.748], [7.135, 7.337, 17.626], [6.317, 0.603, 17.62], [1.058, 5.276, 12.591], [2.805, 0.536, 21.259], [5.527, 0.536, 21.456], [9.308, 0.535, 22.846], [0.276, 0.536, 21.452], [1.39, 5.788, 21.742], [3.027, 7.727, 19.19], [5.202, 2.285, 23.272], [6.643, 9.286, 21.745], [8.05, 0.608, 18.966], [5.529, 7.535, 21.455], [9.305, 4.035, 22.849], [8.011, 9.288, 23.221], [5.709, 8.909, 17.601], [2.802, 4.036, 21.261], [10.452, 5.786, 23.27], [6.734, 9.632, 13.407], [4.408, 0.372, 14.754], [9.568, 4.382, 17.291], [10.106, 4.189, 14.468], [6.03, 7.466, 14.324], [8.625, 8.103, 16.112], [7.559, 3.722, 15.076], [8.279, 6.639, 15.08], [7.005, 4.073, 17.77], [9.756, 2.69, 13.416], [0.612, 2.005, 15.846], [3.12, 5.879, 14.538], [9.731, 7.437, 17.577], [9.906, 0.646, 15.584], [5.714, 5.546, 15.973], [6.562, 0.746, 14.976], [8.842, 4.917, 15.545], [0.304, 9.182, 17.8], [5.897, 5.732, 17.913], [1.566, 3.967, 17.687]]}, "run_times": ["melt and quench of 2 cells with the learned potential PET-MAD, 64 runs (164 atoms): 3,142 to 5,667 s each on 4 vCPUs (AMD EPYC).", "r²SCAN relaxation in VASP, 128 runs (164 atoms): 1,102 to 7,473 s each on 16 vCPUs (AMD EPYC, Intel Xeon).", "HSE06 single point in VASP, 4 runs (164 atoms): 1,458 to 1,995 s each on 16 vCPUs (AMD EPYC, Intel Xeon)."]}